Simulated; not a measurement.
{"formula": "Co4NiIr3", "space_group": "C2/m", "property": "plasma frequency and Fermi velocity", "method": {"name": "r²SCAN", "program": "The DFT code and BoltzTraP2 26.3.1", "known_error": "In our tests on 28 metals, its plasma frequencies missed the measured ones by 13% in the median and were mostly too high, most of all in the magnets Fe and FeSn, at 1.7 and 2.6 times the measured."}, "notes": ["BoltzTraP2 interpolated the bands from 12751 irreducible k-points. The sums over the Fermi surface are at 300 K, without spin–orbit coupling. The plasma frequency is Drude's, unscreened. All electrons are taken to have one mean free path λ, which isn't calculated. Correlations that make electrons heavier are left out.", "These are the figures of the magnetic order that is given, and can change much with that order.", "The remaining notes are on the crystal's structure and ground state.", "r²SCAN puts the magnetic metals Cr, Fe and Co too low in energy beside many of their compounds, so one that has been made can seem unstable, most of all where that element is among its competing phases.", "The magnetic orders were compared without spin–orbit coupling, which is strong on Ir, and can change which is lowest.", "r²SCAN can give a metal moments that are too large, or that the real one lacks, and can choose the wrong order."], "values": {"plasma_frequency_eV": 5.11, "rms_fermi_velocity_1e5_m_per_s": 3.83, "resistivity_times_mean_free_path_1e-16_ohm_m2": 8.64, "lowest_plasma_frequency_eV": 4.7, "highest_plasma_frequency_eV": 5.76, "resistivity_times_mean_free_path_along_best_axis_1e-16_ohm_m2": 6.88, "resistivity_times_mean_free_path_along_worst_axis_1e-16_ohm_m2": 10.6, "spin_polarisation_of_current_percent": 27}, "structure": {"cell": {"a": 8.146, "b": 3.709, "c": 7.379, "beta": 116.89}, "sites": [["Co", "4i", 0.2484, 0, 0.3701], ["Co", "4i", 0.2505, 0, 0.8775], ["Ni", "2a", 0, 0, 0], ["Ir", "2c", 0, 0, 0.5], ["Ir", "4i", 0.4996, 0, 0.2398]], "relaxed_in": "r²SCAN", "starting_structure": "a calculated one from the Alexandria database"}, "ground_state": {"method": "r²SCAN", "program": "dft", "energy_above_hull_meV_per_atom": 67, "magnetic_order": "ferromagnetic"}, "notes_on_the_results": {"notes": ["The plasma frequency is 5.76 eV along b, 4.80 at 3° from [10−1] and 4.70 at 10° from [101], with a root mean square of 5.11.", "The resistivity times λ is 6.88 × 10⁻¹⁶ Ω m² along b, 9.34 at 8° from c and 10.6 at 8° from the normal to the bc plane, with a harmonic mean of 8.64.", "The mean plasma frequency is 4.06 eV for the majority spin and 3.09 eV for the minority spin, which add in squares. In these sums the two spins have 0.22 and 0.63 states per eV and atom, with root-mean-square velocities of 5.98 and 2.69 × 10⁵ m/s. With one relaxation time, the current's spin polarisation is 27%, in favour of the majority spin."]}, "run_times": {"this_property": ["r²SCAN single point with band energies, 49 runs (8 atoms, 960 k-points, spin-polarised): from 25 s (bands at 455 k-points) to 65 s (bands at 304 k-points) on 16 vCPUs, summing to 30 min.", "BoltzTraP2, band interpolation and Boltzmann transport, 3 runs (8 atoms, 18 bands): from 23 s (216 irreducible k-points) to 36 s (1,662 irreducible k-points) on 4 vCPUs (AMD EPYC), summing to 84 s.", "BoltzTraP2, band interpolation and Boltzmann transport, 2 runs (8 atoms, 18 bands): 2.2 min (4,437 irreducible k-points) and 8.7 min (12,751 irreducible k-points) on 32 vCPUs.", "Together these used 14 vCPU-hours."]}}